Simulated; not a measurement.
{"formula": "CoHfF6", "space_group": "R-3m", "property": "surface energy and band edges", "of": {"face": "(0 1 -1 2)", "termination": "half a plane of F, with CoHfF4 at 2.00 Å beneath it as cut"}, "method": {"name": "r²SCAN+U (U = 2.3 eV on Co) on a slab", "program": "dft", "known_error": "Magnets with a gap are untested, and on ten faces of other crystals ionisation energies were on average 0.8 eV too low in r²SCAN and 0.4 eV off in HSE06, and up to 1.7 and 1.1 too low. No slab in those tests had a U."}, "notes": ["The slab was started in the crystal's magnetic order, and no other was tried at the face.", "The band edges are the crystal's own, and leave out the face's states in the gap.", "The moments are sizes, for each element's outermost atoms, however deep those lie. Each is within a sphere whose radius is about 0.4 of its atom's shortest bond, so a change in that bond at the face changes the value by that alone.", "The cut leaves half of one plane on each side, and a face that ends in a whole plane can have very different values.", "The cut breaks 6.2 Co–F (2.03 Å) bonds per nm², for the two new faces together.", "In the slab's middle, the orbitals that have a U started from the crystal's own filling. Near its faces they went on from a thinner slab's, which had started from that too. The free atoms were slightly shaken. The outer ions' other fillings weren't searched, and one may lie lower.", "The slab is bare and stoichiometric. A learned potential (PET-OMat) chose its cut and starting positions, from which r²SCAN+U relaxed it, with its middle held. A reconstruction may have been missed.", "The values leave out spin–orbit coupling.", "The remaining notes are on the crystal's structure and ground state.", "In our tests on five chlorides and bromides, the gap in r²SCAN with a U was up to 1.5 eV too narrow. We have tested no fluoride, whose gap may be several eV too narrow.", "r²SCAN+U can choose the wrong magnetic order, or give one to a crystal that really has none.", "With a U, an order of the d orbitals can distort a crystal far more than it really does."], "values": {"surface_energy_J_per_m2": 0.39, "ionisation_energy_eV": 8.13, "electron_affinity_eV": 4.11, "gap_at_face_eV": 3.61, "empty_surface_states_below_conduction_bottom_eV": 0.41, "tensile_surface_stress_averaged_over_directions_N_per_m": 1.1, "outer_atoms_move_out_from_slab_middle_A": {"F": 0.02}, "moment_within_spheres_of_topmost_atoms_μB": {"Co": 2.62}, "their_moment_within_spheres_in_the_crystal_μB": {"Co": 2.67}}, "structure": {"cell": {"a": 5.731, "c": 13.81}, "sites": [["Co", "3a", 0, 0, 0], ["Hf", "3b", 0, 0, 0.5], ["F", "18h", 0.1645, 0.8355, 0.5835]], "relaxed_in": "r²SCAN+U (U = 2.3 eV on Co)", "starting_structure": "a calculated one, made by putting other elements into a structure from the Materials Project or the Crystallography Open Database and relaxing it with the learned potential PET-OMat", "slab": {"atoms": 80, "thickness_A": 20.2, "surface_cell": {"a": 5.73, "b": 11.34, "gamma": 90.0}}}, "ground_state": {"method": "r²SCAN+U", "program": "dft", "energy_above_hull_meV_per_atom": 19, "magnetic_order": "antiferromagnetic"}, "notes_on_the_results": {"notes": ["A calculation of the band edges in HSE06 failed.", "The remaining notes are on the crystal's structure and ground state.", "The crystal's relaxation began in space group Fm-3m with 8 atoms in the primitive cell, and didn't keep that symmetry."]}, "run_times": {"this_property": ["The learned potential PET-OMat, first guess at the structure, which DFT may not use (16 atoms): 10 s on 4 vCPUs (AMD EPYC).", "The learned potential PET-OMat, screening and relaxations of candidate slabs, 3 runs (at most 96 atoms): from 3.9 min (1 face) to 16 min (13 faces) on 16 vCPUs (AMD EPYC), summing to 24 min.", "r²SCAN+U relaxation in a fixed cell, 7 runs (spin-polarised): from 33 s (16 atoms, 84 k-points, 5 steps) to 41 min (96 atoms, 4 k-points, cell with vacuum, 11 steps) on 16 vCPUs, summing to 88 min.", "r²SCAN+U single point (16 atoms, 48 k-points, spin-polarised): 51 s on 4 vCPUs (Intel Xeon).", "r²SCAN+U single point, 7 runs (spin-polarised): from 13 s (16 atoms, 84 k-points) to 2.9 min (80 atoms, 8 k-points, cell with vacuum) on 16 vCPUs, summing to 9.9 min.", "r²SCAN+U single point with band energies (80 atoms, 8 k-points, bands at 22 k-points, spin-polarised, cell with vacuum): 7.9 min on 16 vCPUs (Intel Xeon).", "r²SCAN+U single point with band energies, 2 runs (16 atoms, bands at 1 k-point, spin-polarised): 28 s (30 k-points) and 30 s (24 k-points) on 4 vCPUs.", "HSE06 single point with band energies (16 atoms, 24 k-points, bands at 4 k-points, spin-polarised): 79 s on 16 vCPUs (AMD EPYC).", "HSE06 single point, unfinished (48 atoms, 6 k-points, spin-polarised, cell with vacuum): 20 h on 16 vCPUs (AMD EPYC).", "Together these used 355 vCPU-hours.", "These runs were for 3 cuts of its faces together."]}}